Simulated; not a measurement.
{"formula": "Cs2KMn3F12", "space_group": "C2/c", "property": "surface energy and band edges", "of": {"face": "(1 1 0)", "terminations": ["F, with K (out of KF) at 0.21 Å and F at 0.53 Å beneath it as cut", "F (out of KF), with F at 0.67 Å beneath it as cut"]}, "method": {"name": "r²SCAN+U (U = 1.7 eV on Mn) on a slab", "program": "dft"}, "notes": ["The cut isn't flat, but goes round some atoms.", "The slab's two sides differ, so its energy and stress are their means, and any pair of numbers is in the order of the terminations.", "With a U, the d or f electrons at a face may have several states, and no other was sought.", "The slab is bare and stoichiometric. A learned potential (PET-OMat) chose its cut.", "The remaining notes are on the crystal's structure and ground state.", "In our tests on five chlorides and bromides, the gap in r²SCAN with a U was up to 1.5 eV too narrow. We have tested no fluoride, whose gap may be several eV too narrow.", "r²SCAN+U can choose the wrong magnetic order, or give one to a crystal that really has none."], "caution": "Some of these results are doubtful; see the notes after them.", "values": {"mean_surface_energy_J_per_m2": null, "ionisation_energy_eV": null, "electron_affinity_eV": null}, "structure": {"cell": {"a": 13.145, "b": 7.61, "c": 12.611, "beta": 108.52}, "sites": [["Cs", "8f", 0.1912, 0.2135, 0.3244], ["K", "4e", 0, 0.7266, 0.25], ["Mn", "4a", 0, 0, 0], ["Mn", "4b", 0, 0.5, 0], ["Mn", "4c", 0.25, 0.25, 0], ["F", "8f", 0.0116, 0.0318, 0.146], ["F", "8f", 0.0519, 0.2327, 0.533], ["F", "8f", 0.0718, 0.4621, 0.1479], ["F", "8f", 0.1246, 0.4474, 0.9616], ["F", "8f", 0.164, 0.0773, 0.0354], ["F", "8f", 0.2015, 0.1842, 0.8526]], "relaxed_in": "r²SCAN+U (U = 1.7 eV on Mn)", "starting_structure": "a calculated one from the Materials Project", "slab": {"atoms": 108, "thickness_A": 19.5, "surface_cell": {"a": 7.59, "b": 12.61, "gamma": 106.0}}}, "ground_state": {"method": "r²SCAN+U", "program": "dft", "energy_above_hull_meV_per_atom": 0, "magnetic_order": "ferromagnetic", "kind_of_order_is_decided_in_this_method": false}, "notes_on_the_results": {"notes": ["Those differ slightly, which adds to the error of any difference between the runs, and can by itself fail a check.", "As cut, the slab has an electric field inside, from a polar cut or from charge that passes between its sides, and it wasn't relaxed. Another termination of this face needn't have one. Such a field tilts a slab's levels, and makes its energy depend on its thickness. So its figures are unreliable, and none is given as a value.", "The cut breaks 15.2 Cs–F (2.96 to 3.65 Å), 5.4 K–F (2.64 to 3.04 Å) and 4.3 Mn–F (2.14 to 2.17 Å) bonds per nm², for the two new faces together.", "The remaining notes are on the crystal's structure and ground state.", "The magnetic order is undecided, since the lowest states are too close to rank with confidence."], "on_the_method": {"known_error": "None applies, since it gives no value."}}, "run_times": {"this_property": ["The learned potential PET-OMat, first guess at the structure, which DFT may not use (36 atoms): 9 s on 4 vCPUs (AMD EPYC).", "The learned potential PET-OMat, screening and relaxations of candidate slabs, 5 runs: from 1.8 min (at most 96 atoms, 1 face) to 6.0 min (at most 200 atoms, 7 faces) on 16 vCPUs, summing to 19 min.", "r²SCAN+U single point, 22 runs (spin-polarised): from 13 s (36 atoms, 24 k-points) to 11 min (144 atoms, 6 k-points, cell with vacuum) on 16 vCPUs, summing to 61 min.", "r²SCAN+U single point, 5 runs (108 atoms, spin-polarised, cell with vacuum): from 16 min to 34 min (both of those: 40 k-points) on 32 vCPUs (Intel Xeon), summing to 1.8 h.", "r²SCAN+U relaxation in a fixed cell, 6 runs (spin-polarised): from 74 s (36 atoms, 30 k-points, 5 steps) to 18 min (108 atoms, 6 k-points, cell with vacuum, 7 steps) on 16 vCPUs, summing to 31 min.", "r²SCAN+U single point with band energies, 3 runs (spin-polarised): from 16 s (36 atoms, 15 k-points, bands at 1 k-point) to 12 min (144 atoms, 6 k-points, bands at 17 k-points, cell with vacuum) on 16 vCPUs, summing to 18 min.", "HSE06 single point with band energies (36 atoms, 15 k-points, bands at 2 k-points, spin-polarised): 74 s on 32 vCPUs (Intel Xeon).", "HSE06 single point, 2 runs (72 atoms, 2 k-points, spin-polarised, cell with vacuum): 37 to 54 min each on 32 vCPUs (Intel Xeon).", "r²SCAN+U single point (72 atoms, 9 k-points, spin-polarised, cell with vacuum): 7.8 min on 16 vCPUs (AMD EPYC).", "r²SCAN+U single point (72 atoms, 64 k-points, spin-polarised, cell with vacuum): 47 min on 32 vCPUs (Intel Xeon).", "Together these used 169 vCPU-hours.", "These runs were for 8 cuts of its faces together."]}}